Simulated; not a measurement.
{"formula": "Cd3BeS4", "space_group": "I-42m", "property": "thermal expansion", "method": {"name": "the quasi-harmonic approximation to first order (Grüneisen's relation), by finite displacements in r²SCAN", "program": "The DFT code for the forces and stresses, with our own scripts for the phonons and their sums", "known_error": "In our test of r²SCAN on 31 insulators without moments, mostly simple and all bonded in three dimensions, the mean coefficient near 300 K was typically 9% from the measured one, and nine in ten were within 20%, while the seven whose axes were compared, all uniaxial, were typically 1 × 10⁻⁶/K off along an axis and 4 at worst, which a crystal that expands more may exceed."}, "notes": ["The phonons are frozen waves at 2 special wavevectors, in supercells of up to 32 atoms, with the crystal pulled and pushed by up to 0.8%.", "The modes and the stiffness are kept as at 0 K, so above 300 K a real crystal's coefficient usually rises further than these do.", "The full quasi-harmonic approximation, which lets the crystal soften as it swells and here, as a simplification, takes each frequency as a straight line in the strain, tends to overshoot in insulators.", "The listed modes are at the volume of 0 K, and their Grüneisen parameters are for pressure from all sides. A single mode's is less sure than a group's, above all at a low frequency.", "Left out are defects, melting and other changes of phase, and any anharmonicity beyond the modes' shift with strain.", "A mean coefficient is over the directions, and at one temperature unless a range is named. The bulk moduli are Reuss's bound. Those at 0 and 300 K are the static lattice's at those temperatures' volumes, so they have only the softening that comes from swelling. The modes are grouped by frequency, and their Grüneisen parameters are weighted by heat capacity. Those, the thermal pressures and any compliances are at the volume of 0 K with zero-point motion, and the mean coefficient is the thermal pressure over three times the modulus there.", "Wavevectors q are in the reciprocal axes of the conventional cell.", "The remaining notes are on the crystal's structure and ground state.", "The gap in r²SCAN is typically 20 to 30% too narrow, by our tests."], "caution": "Some of these results are doubtful; see the notes after them.", "values": {"mean_linear_expansion_at_300_K_1e-6_per_K": 6.2, "expansion_by_axis_at_300_K_1e-6_per_K": {"a": 7.2, "b": 7.2, "c": 4.1}, "thermal_pressure_by_axis_at_300_K_MPa_per_K": {"a": 1.3, "b": 1.3, "c": 1.2}, "compliances_at_0_K_per_TPa": {"S11 + S12": 14.5, "S13": -9.72, "S33": 24.8}, "mean_linear_expansion_by_temperature_1e-6_per_K": {"100 K": null, "200 K": 4.8, "300 K": 6.2, "400 K": 6.8, "500 K": 7.1, "700 K": 7.4, "1000 K": 7.6, "1300 K": 7.6}, "mean_linear_expansion_from_300_to_1000_K_1e-6_per_K": 7.2, "fully_quasi_harmonic_expansion_at_300_K_1e-6_per_K": 6.3, "mean_gruneisen_parameter_at_300_K": 0.75, "mean_frequency_by_third_of_the_modes_cm-1": {"lowest": 68, "middle": 226, "highest": 369}, "gruneisen_parameter_by_third_of_the_modes": {"lowest": -0.3, "middle": 1.3, "highest": 1.5}, "part_of_mean_expansion_by_third_of_the_modes_1e-6_per_K": {"lowest": -0.9, "middle": 3.5, "highest": 3.6}, "thermal_pressure_at_300_K_MPa_per_K": 1.2, "zero_point_swelling_percent_of_volume": 0.58, "volume_at_300_K_Å3_per_atom": 22.25, "density_at_300_K_g_per_cm3": 4.43, "static_bulk_modulus_GPa": 68, "bulk_modulus_at_0_K_GPa": 67, "bulk_modulus_at_300_K_GPa": 66, "heat_capacity_at_constant_pressure_at_300_K_J_per_K_mol_atoms": 22.3, "specific_heat_at_300_K_J_per_g_K": 0.375, "calculated_wavevectors": [{"at": "q = (1/4, 0, 1/4)", "percent_of_zone": 50.0, "modes_as_cm-1_and_gruneisen_parameter": [[33, -0.7], [41, -0.3], [61, -0.8], [65, -0.7], [70, 0.4], [74, 0.0], [90, 0.2], [99, 0.3], [103, 0.4], [204, 1.51], [211, 1.41], [227, 1.08], [249, 1.42], [263, 1.41], [272, 1.35], [276, 1.33], [284, 1.32], [290, 1.09], [296, 1.35], [310, 1.37], [321, 1.37], [471, 2.0], [474, 1.98], [503, 1.71]]}, {"at": "q = (1/2, 1/4, 1/4)", "percent_of_zone": 50.0, "modes_as_cm-1_and_gruneisen_parameter": [[49, -1.5], [54, -0.9], [57, -0.6], [61, -0.4], [66, -0.1], [84, -0.1], [89, 0.2], [95, 0.2], [121, 0.8], [211, 1.29], [214, 1.35], [224, 1.28], [246, 1.39], [258, 1.46], [260, 1.43], [270, 1.37], [276, 1.36], [286, 1.21], [307, 1.25], [309, 1.32], [326, 1.39], [473, 1.97], [483, 1.9], [494, 1.8]]}]}, "structure": {"cell": {"a": 5.634, "c": 11.119}, "sites": [["Cd", "2a", 0, 0, 0], ["Cd", "4d", 0, 0.5, 0.25], ["Be", "2b", 0, 0, 0.5], ["S", "8i", 0.2186, 0.2186, 0.3887]], "relaxed_in": "r²SCAN", "starting_structure": "a calculated one from the Alexandria database"}, "ground_state": {"method": "r²SCAN", "program": "dft", "energy_above_hull_meV_per_atom": 32, "magnetic_order": "none"}, "notes_on_the_results": {"notes": ["As a check, a set that samples the zone more coarsely (2 special wavevectors, in supercells of up to 16 atoms) gives a mean coefficient of 5.7 × 10⁻⁶/K and a mean Grüneisen parameter of 0.69, both at 300 K. Along an axis the two sets' coefficients differ by up to 1.1 × 10⁻⁶/K. Both sets were chosen by the learned potentials PET-OMAD and PET-MAD, which give 5.6 and 4.6 × 10⁻⁶/K for the mean coefficient at 300 K, on structures that the potentials relaxed and DFT didn't.", "At 100 K these wavevectors give a mean coefficient of 1.5 × 10⁻⁶/K, which may be far off and isn't counted as a result, since they stand poorly for the lowest modes.", "In the coarser set of wavevectors, the Grüneisen parameters of the groups of modes differ by up to 0.19, and their mean frequencies by up to 1%.", "Modes with a negative Grüneisen parameter cancel 16% of what the rest adds to the mean coefficient. In the coarser set that share is 24%.", "In DFT the crystal has no imaginary mode at the wavevectors that were calculated for these numbers, near the volume that zero-point motion gives it. It is stable throughout the zone in the learned potentials PET-OMAD, PET-MAD and PET-OMat, on structures that the potentials relaxed and DFT didn't.", "A separate calculation of its harmonic spectrum, by frozen waves, found no imaginary mode at its own wavevectors."]}, "run_times": {"this_property": ["The learned potential PET-OMAD, relaxation, and quasi-harmonic phonons in supercells (8-atom unit cell): 93 s on 4 vCPUs (Intel Xeon).", "The learned potential PET-MAD, relaxation, and quasi-harmonic phonons in supercells (8-atom unit cell): 2.5 min on 4 vCPUs (Intel Xeon).", "The learned potential PET-OMat, relaxation, and quasi-harmonic phonons in supercells (8-atom unit cell): 93 s on 4 vCPUs (Intel Xeon).", "r²SCAN single point, 14 runs (8 atoms, 147 k-points): 7 to 15 s each on 4 vCPUs, summing to 2.5 min.", "r²SCAN single point, 80 runs (16 atoms): from 8 s to 19 s (both of those: 72 k-points) on 16 vCPUs (AMD EPYC), summing to 16 min.", "r²SCAN single point, 144 runs (32 atoms): from 2.2 min to 9.2 min (both of those: 45 k-points) on 4 vCPUs (Intel Xeon), summing to 12 h.", "Together these used 54 vCPU-hours."]}}